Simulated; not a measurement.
{"formula": "C12H11NO7", "space_group": "P-1", "property": "spin–orbit splittings at the band edges", "method": {"name": "r²SCAN with spin–orbit coupling", "program": "dft", "known_error": "In our tests on 11 semiconductors with no atom heavier than tellurium, r²SCAN's split-off energies were typically 5% under the measured ones (in Carrier and Wei, arXiv:cond-mat/0403409), while its gaps are usually too narrow, and its spin splittings have had only one test against measurement (Sakano et al., arXiv:1205.3005)."}, "notes": ["The bands, and so the gap, were made self-consistent with spin–orbit coupling, with no atom moved.", "The crystal has an inversion, which with time reversal keeps every level twofold, so no band's spins are split.", "Coordinates of k are in the reciprocal axes of the conventional cell.", "The remaining notes are on the crystal's structure and ground state.", "In a crystal of molecules, the gap in r²SCAN+rVV10 was typically 35 to 45% narrower than by G₀W₀ in our tests."], "structure": {"cell": {"a": 7.648, "b": 7.768, "c": 11.552, "alpha": 80.84, "beta": 76.67, "gamma": 62.11}, "sites": [["C", "2i", 0.0181, 0.19, 0.1373], ["C", "2i", 0.0513, 0.6909, 0.0613], ["C", "2i", 0.0691, 0.1699, 0.0142], ["C", "2i", 0.0795, 0.9473, 0.324], ["C", "2i", 0.143, 0.9933, 0.6395], ["C", "2i", 0.1555, 0.6487, 0.8154], ["C", "2i", 0.1538, 0.0397, 0.214], ["C", "2i", 0.222, 0.5321, 0.0119], ["C", "2i", 0.2222, 0.7432, 0.3635], ["C", "2i", 0.277, 0.509, 0.8901], ["C", "2i", 0.2495, 0.4689, 0.4906], ["C", "2i", 0.4034, 0.0474, 0.6769], ["H", "2i", 0.0123, 0.703, 0.1566], ["H", "2i", 0.1946, 0.6313, 0.7203], ["H", "2i", 0.1462, 0.4269, 0.5551], ["H", "2i", 0.2046, 0.046, 0.9774], ["H", "2i", 0.3059, 0.9499, 0.1691], ["H", "2i", 0.3551, 0.4822, 0.5333], ["H", "2i", 0.3314, 0.3651, 0.4213], ["H", "2i", 0.4116, 0.3847, 0.8539], ["H", "2i", 0.4125, 0.143, 0.7316], ["H", "2i", 0.4519, 0.08, 0.5834], ["H", "2i", 0.4931, 0.895, 0.7027], ["O", "2i", 0.1242, 0.6573, 0.4387], ["O", "2i", 0.1419, 0.0901, 0.3301], ["O", "2i", 0.193, 0.0907, 0.6997], ["O", "2i", 0.2573, 0.874, 0.5682], ["O", "2i", 0.3008, 0.4098, 0.1984], ["O", "2i", 0.4021, 0.6736, 0.3307], ["O", "2i", 0.4848, 0.2326, 0.0486], ["N", "2i", 0.3444, 0.3816, 0.0918]], "relaxed_in": "r²SCAN+rVV10", "starting_structure": "a measured one from the Crystallography Open Database"}, "values": {"r²SCAN_gap_without_the_coupling_eV": 2.79, "r²SCAN_gap_with_the_coupling_eV": 2.79, "valence_top_at": "near k = (0.17, 0.5, 0)", "conduction_bottom_at": "near k = (0, 0.25, −0.25)", "valence_spin_splitting_meV": 0, "valence_spin_splitting_coefficient_α_eV_Å": 0, "conduction_spin_splitting_meV": 0, "conduction_spin_splitting_coefficient_α_eV_Å": 0}, "ground_state": {"method": "r²SCAN+rVV10", "program": "dft", "energy_above_hull_meV_per_atom": 378, "magnetic_order": "none"}, "notes_on_the_results": {"notes": ["Without the coupling, neither edge is a threefold level that lies clear of the other bands, so no split-off energy is given."]}, "run_times": {"this_property": ["r²SCAN single point, 2 runs (62 atoms): 9 s (18 k-points) and 12 s (75 k-points) on 16 vCPUs (AMD EPYC).", "r²SCAN single point with band energies, 2 runs (62 atoms, 18 k-points): 13 s (bands at 53 k-points) and 22 s (bands at 90 k-points) on 16 vCPUs (AMD EPYC).", "r²SCAN+SOC single point with band energies (62 atoms, 18 k-points, with a search for the band edges over many further k-points): 25 s on 16 vCPUs (AMD EPYC).", "Together these used 22 vCPU-minutes."]}}